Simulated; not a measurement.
{"formula": "LiMoBr6", "space_group": "C2/m", "property": "band gap", "method": {"name": "HSE06, without phonons or spin–orbit coupling", "program": "dft", "known_error": "In our one test on a magnet of a 4d or 5d metal HSE06's gap was about 2 eV wider than the measured one, and in 44 magnetic insulators of 3d metals it missed by 0.7 eV on average."}, "notes": ["The least direct gap is taken within one spin.", "HSE06's band edges were sought on its k-mesh, at points where the ground state's bands lie at or near their edges, and where its own levels pointed to a narrower gap. So a place that symmetry doesn't fix is usually taken from those bands, and is only rough.", "An atomic sphere holds only a third to three quarters of a 4d or 5d ion's spin.", "Coordinates of k are in the reciprocal axes of the conventional cell.", "The remaining notes are on the crystal's structure and ground state.", "r²SCAN+U+rVV10 can choose the wrong magnetic order, or give one to a crystal that really has none."], "caution": "The crystal's structure or ground state is in some doubt; see the notes after the results.", "values": {"band_gap_eV": 1.06, "gap_type": "indirect", "valence_top_at": "near k = (0.33, 1, 0.03)", "conduction_bottom_at": "Γ", "least_direct_gap_eV": 1.18, "least_direct_gap_at": "near k = (0.21, 1, 0.08)", "sizes_of_the_largest_moments_within_atomic_spheres_μB": {"Mo": 0.83}}, "structure": {"cell": {"a": 6.573, "b": 11.08, "c": 6.498, "beta": 111.34}, "sites": [["Li", "2a", 0, 0, 0], ["Mo", "2d", 0, 0.5, 0.5], ["Br", "4i", 0.2686, 0, 0.7258], ["Br", "8j", 0.2402, 0.3388, 0.7469]], "relaxed_in": "r²SCAN+U+rVV10 (U = 2.7 eV on Mo)", "starting_structure": "a calculated one from the Alexandria database"}, "ground_state": {"method": "r²SCAN+U+rVV10", "program": "dft", "energy_above_hull_meV_per_atom": 126, "band_gap_eV": 0.32, "magnetic_order": "ferromagnetic"}, "notes_on_the_results": {"notes": ["Both edges belong to the majority spin.", "The remaining notes are on the crystal's structure and ground state.", "The gap in r²SCAN+U+rVV10 may be too narrow, but a U on Mo or W can also open a gap in a crystal that is really a metal."]}, "run_times": {"this_property": ["HSE06 single point with band energies (8 atoms, 36 k-points, bands at 10 k-points, spin-polarised): 35 s on 16 vCPUs (Intel Xeon)."]}}